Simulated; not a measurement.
{"formula": "LaNi2Cu4", "space_group": "I4/mmm", "property": "optical response and colour of a metal", "method": {"name": "r²SCAN", "program": "dft", "known_error": "In our tests on 21 metals, its reflectance near 633 nm missed the measured one by 4 percentage points in the median, but by 19 to 28 in copper, TiN and AuAl₂, and in an earlier test by 38 in VN."}, "notes": ["The spectrum is that of independent particles, without local fields or spin–orbit coupling. The free electrons' damping isn't calculated, but taken as 0.1 eV. The transitions between bands are smeared by 0.1 eV, and their lifetimes, which would smooth peaks and dips, are left out.", "A reflectance is a flat surface's at normal incidence, and the colour is that of its mirror reflection in daylight. They and ε are means over polarisations. The film is free-standing and has that mean ε, and the sunlight is AM1.5G. The sphere is far smaller than the wavelength, and a value for a range is a mean over photon energy. The dip is the lowest clear local minimum from 390 to 750 nm, and its place is only rough.", "r²SCAN puts the filled d bands of Cu too high, so any transitions from them begin too low, in a true metal by some tenths of an eV. r²SCAN misplaces the f levels of La, so the transitions from or to them are unreliable.", "The lowest plasmon is taken as the first energy at which ε₁ rises through zero with an ε₂ under 2, or under 5 if that zero is sharp. The strongest peak of energy loss can lie far higher. Over 8 eV ε₁ often grazes zero, so the plasmon can be many eV wide, and another zero could have counted. Its energy hasn't been tested against measurement."], "values": {"unscreened_plasma_energy_of_free_electrons_eV": 4.02, "least_unscreened_plasma_energy_over_polarisations_eV": 3.26, "polarisation_of_plasmon_and_onset": "across c", "lowest_plasmon_eV": 11.63, "interband_onset_eV": null, "reflectance_percent": {"450 nm": 50, "550 nm": 53, "633 nm": 54, "650 nm": 54}, "permittivity_at_633_nm": {"ε1": -2.2, "ε2": 17}, "dip_in_reflectance": {"wavelength_nm": 480, "reflectance_percent": 48}, "interband_ε2": {"0.5 eV": 67, "0.75 eV": 67, "1 eV": 48, "1.25 eV": 32, "1.5 eV": 24, "2 eV": 17, "3 eV": 15, "5 eV": 7.1}, "plasmonic_quality_−ε1/ε2_at_633_nm": 0.13, "colour_CIELAB": {"L*": 78, "a*": 0, "b*": 3, "C*": 3}, "sunlight_absorbed_by_an_opaque_piece_percent": 39, "daylight_through_a_10_nm_film_percent": 27, "width_of_hyperbolic_range_eV": 0.0, "absorption_of_a_small_sphere_in_water_um2_per_um3": {"400 to 700 nm": 17, "700 to 1350 nm": 5.0}, "mean_interband_ε2_from_800_to_2500_nm": 48}, "structure": {"cell": {"a": 6.325, "c": 4.923}, "sites": [["La", "2a", 0, 0, 0], ["Ni", "4d", 0, 0.5, 0.25], ["Cu", "8h", 0.3065, 0.3065, 0]], "relaxed_in": "r²SCAN", "starting_structure": "a calculated one from the Alexandria database"}, "ground_state": {"method": "r²SCAN", "program": "dft", "energy_above_hull_meV_per_atom": 102, "magnetic_order": "none"}, "notes_on_the_results": {"notes": ["The free electrons' plasma energy is 4.02 eV (4.3 across c and 3.3 along c). The plasmon is given for light polarised across c, where the crystal conducts best. That polarisation's ε₁ first rises through zero at 2.47 eV, but with an ε₂ of 14 that is too damped to count as a plasmon. The lowest zero that is sharp, or has little loss, is the plasmon at 11.63 eV.", "Up to 8 eV, the mean ε₂ of the transitions between bands has a local peak of 71 at 0.6 eV. For light polarised across c, the ε₂ of the transitions between bands is already over 1 at 0.3 eV, the lowest energy that is looked at, so no onset is given. A clear window, in which it stays under 1 just above the plasmon, is looked for only where the plasmon lies under 5 eV.", "At 633 nm, depending on the polarisation, it reflects 53% across c and 56% along c, a contrast of 3 points.", "The absorption of a small sphere of it in water has no strong, clear peak between 0.5 and 5 eV, but rises to 70 μm² per μm³ by 5 eV. The sphere's plasmon needs ε₁ near −3.5 and a small ε₂.", "From 2.48 eV to 2.85 eV, ε₁ is negative for one polarisation and positive for another, and that is the widest of several such stretches. But to count as hyperbolic it has to be larger in size than ε₂ in both, and no such range is 0.05 eV wide. Within that stretch it comes nearest at 2.64 eV, where ε is 2.0 + 15i across c and −2.6 + 14i along c."]}, "run_times": {"this_property": ["r²SCAN single point with independent-particle optics (7 atoms, 9×9×9 k-mesh, 117 bands, k·p interpolation between the k-points): 3.5 min on 4 vCPUs (Intel Xeon)."]}}